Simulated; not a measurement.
{"formula": "AmSb5O12", "space_group": "R-3m", "property": "refractive index and optical absorption", "method": {"name": "r²SCAN by independent particles, moved to HSE06's gap, without excitons, local fields, phonons or spin–orbit coupling", "program": "dft", "known_error": "We have no test on magnets, and in our tests on 54 other crystals with direct gaps over 1.2 eV, it missed the refractive index measured below the gap by 3% on average."}, "notes": ["Spin–orbit coupling, which is left out, splits a partly filled f shell, and may change the gap and this spectrum markedly.", "The onsets share the error of HSE06's gap. We have no test on such magnets, and in our tests on four magnetic dioxides of actinides HSE06 missed the measured gap by 0.3 eV on average.", "Coordinates of k are in the reciprocal axes of the conventional cell.", "The remaining notes are on the crystal's structure and ground state.", "Nearly all the compounds of Am from which the hull is built are copies of like elements' compounds, so a missing competing phase is likelier than usual.", "A partly filled 5f shell has several states in r²SCAN, and a calculation can end in one that is up to 0.1 eV per atom above the lowest, with another gap and another ranking of the magnetic orders. In our tests against measurement, r²SCAN bound trivalent americium too weakly, by about 0.8 eV for each Am atom, and tetravalent by 0.4. So it can make americium divalent where it really isn't.", "The ground state's moments on americium are the spins alone, without the orbital moments that spin–orbit coupling brings. In trivalent americium, the usual kind, the orbital moment cancels the spin, so americium may really have no moment.", "r²SCAN puts the filled 5f levels of americium too high and the empty ones too low, so the real gap may be much wider than r²SCAN's, as it was by 1.5 to 2 eV in our tests of three dioxides.", "With spin–orbit coupling a gap in r²SCAN is usually too narrow, so it needn't be nearer the real one than the gap without.", "r²SCAN can choose the wrong magnetic order, or give one to a crystal that really has none."], "caution": "Some of these results are doubtful; see the notes after them.", "values": {"refractive_index_at_long_wavelengths": 1.9, "electronic_permittivity": 3.59, "refractive_index_at_589_nm": 1.92, "refractive_index_at_589_nm_by_polarisation": {"across c": 1.92, "along c": 1.93}, "birefringence_at_long_wavelengths": 0.016, "birefringence_at_589_nm": 0.015, "abbe_number": 46, "onset_of_direct_absorption_at_1_per_μm_eV": 3.39, "onset_above_band_gap_eV": 0.06, "onset_of_direct_absorption_at_10_per_μm_eV": 6.82, "direct_absorption_at_589_nm_per_μm": 0, "efficiency_of_an_ideal_solar_cell_0.5_μm_thick_by_direct_absorption_percent": 0.6}, "structure": {"cell": {"a": 7.304, "c": 16.26}, "sites": [["Am", "3a", 0, 0, 0], ["Sb", "6c", 0, 0, 0.3505], ["Sb", "9d", 0.5, 0, 0.5], ["O", "18h", 0.1242, 0.8758, 0.1322], ["O", "18h", 0.1316, 0.8684, 0.7151]], "relaxed_in": "r²SCAN", "starting_structure": "a guess, made by putting other elements into another crystal's structure, with its cell estimated from like compounds, by learned potentials and a fit to DFT's volumes"}, "ground_state": {"method": "r²SCAN", "program": "dft", "energy_above_hull_meV_per_atom": 11, "magnetic_order": "ferromagnetic", "kind_of_order_is_decided_in_this_method": false}, "notes_on_the_results": {"notes": ["Every transition is moved up by 2.74 eV, which makes the least direct gap 3.39 eV, as in HSE06. The band gap in HSE06 is 3.32 eV, and without phonons nothing is absorbed between the two.", "The transition across r²SCAN's least direct gap, at a point near k = (0.33, 0.33, 0), is forbidden or nearly so: its Kane energy 2|p|²/m is under 0.01 eV. No transition at that point up to 3.0 eV higher has a mean Kane energy of 1 eV.", "The polarisations' onsets lie close together: their spread, from where one reaches 1 per μm to where all do, is 0.01 eV.", "Up to 10 eV, the mean ε₂, smoothed by 0.1 eV, has peaks of 0.40 at 5.6 eV, 3.8 at 7.1 eV and 4.1 at 9.0 eV.", "The shift exceeds the gap that it corrects, so the strength of the absorption near the edge is uncertain. Where that absorption is strong, the index is uncertain too, even at long wavelengths. In a magnet one shift for all transitions is crude, and those within an ion's own shell, which colour many such crystals, are missing. Its magnetic order, with its orbitals, has less symmetry than the given structure, and so adds to any difference between polarisations. Domains, or warmth, would average that part out. With Am, spin–orbit coupling could lower the edge by anything from almost nothing to about 1.2 eV, and no value from this spectrum is corrected for that. If p, d or f levels of Am and Sb form a band edge, spin–orbit coupling mixes them, which can brighten a weak or forbidden transition, though not one that parity forbids. r²SCAN misplaces the f levels of Am, so the transitions from or to them are unreliable.", "The order of its spins splits polarisations that the given structure makes alike, so the spread of the onsets is unsure, and the birefringence may owe something to that order.", "The remaining notes are on the crystal's structure and ground state.", "The magnetic order is undecided, since the lowest states are too close to rank with confidence.", "A distortion to a lower symmetry strains the crystal by up to 0.3% and shifts atoms by up to 0.05 Å, which is averaged out in the structure that is given."]}, "run_times": {"this_property": ["HSE06 single point with band energies, 2 runs (18 atoms, 3×3×3 k-mesh, bands at 6 k-points, spin-polarised): 3.8 to 6.6 min each on 16 vCPUs (Intel Xeon).", "PBEsol+U single point, 2 runs (18 atoms, 12 k-points, spin-polarised): 13 to 19 s each on 4 vCPUs (Intel Xeon).", "PBEsol+U search for the lowest filling of the orbitals (18 atoms, 12 k-points, spin-polarised, light settings): 74 s on 4 vCPUs (Intel Xeon).", "r²SCAN single point with independent-particle optics, 2 runs (18 atoms, 150 k-points, spin-polarised): 77 s (1 k-point for the optics, 36 empty bands) and 26 min (66 empty bands, k·p interpolation between the k-points) on 16 vCPUs (Intel Xeon).", "Together these used 10 vCPU-hours."]}}